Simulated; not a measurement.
{"material": "amorphous Hf₅₆Si₂₉Sc₁₅ oxide", "nominal_atomic_percent": {"Hf": 19.15, "O": 65.81, "Sc": 5.13, "Si": 9.91}, "how_its_cells_were_made": "The learned potential PET-MAD-S 1.6 cooled 6 melts of about 100 atoms (starting temperature 4300 to 4400 K) at 94 to 98 K/ps, with its pressure corrected to DFT's, to 45% of their starting temperature, and then to 300 K in a few ps. VASP, in r²SCAN+rVV10 without spin, then relaxed each glass's atoms and volume at 0 K. Springs kept the hot anions from pairing. So fast a quench leaves more disorder than a real glass has, and the composition may really crystallise or unmix.", "cell": "Number 5 of 6. One cell's values scatter about the glass's.", "atoms_in_the_cell": {"Hf": 19, "O": 67, "Sc": 6, "Si": 10}, "structure": {"method": "A learned potential's quench, last relaxed in r²SCAN+rVV10 by our DFT code.", "cubic_cell_side_angstrom": 10.869, "positions_angstrom": {"Hf": [[8.66, 4.05, 5.98], [3.94, 7.54, 5.95], [6.68, 1.54, 7.67], [8.72, 10.0, 9.53], [2.96, 5.24, 4.29], [10.79, 8.9, 0.52], [8.1, 7.17, 6.97], [5.84, 3.13, 3.78], [5.83, 8.85, 8.44], [6.54, 9.31, 4.84], [10.31, 3.07, 2.59], [0.99, 0.24, 6.57], [3.15, 7.26, 9.51], [3.46, 1.5, 9.13], [4.61, 4.78, 0.16], [2.78, 1.98, 3.72], [0.77, 1.19, 0.36], [6.71, 7.26, 0.08], [4.38, 4.24, 7.7]], "O": [[3.8, 8.18, 7.79], [1.58, 2.29, 9.81], [3.66, 3.51, 9.71], [0.19, 7.18, 1.34], [5.96, 10.08, 3.09], [3.77, 0.86, 2.45], [10.13, 10.7, 5.42], [5.21, 6.54, 1.42], [10.08, 2.45, 0.4], [10.53, 8.27, 4.15], [5.32, 10.65, 7.96], [0.58, 4.55, 0.84], [10.71, 10.75, 10.09], [5.47, 1.66, 9.69], [2.06, 8.63, 10.63], [1.93, 3.55, 5.07], [6.36, 3.83, 8.29], [1.34, 6.84, 8.64], [8.31, 5.19, 7.6], [8.7, 6.0, 5.11], [7.95, 0.79, 8.93], [4.47, 9.38, 5.28], [3.95, 9.38, 1.53], [7.03, 9.15, 10.24], [0.76, 9.32, 7.52], [8.16, 6.96, 1.3], [2.79, 5.7, 10.84], [10.16, 7.26, 7.04], [1.26, 10.23, 1.48], [0.5, 2.13, 6.86], [6.74, 3.75, 5.37], [6.1, 7.77, 6.49], [6.51, 5.12, 10.53], [8.37, 10.11, 3.75], [2.69, 0.42, 7.65], [9.51, 3.06, 4.42], [7.93, 8.98, 7.96], [4.48, 5.74, 9.0], [10.77, 4.65, 6.28], [2.06, 5.85, 2.69], [6.69, 0.28, 5.85], [4.88, 8.11, 10.1], [9.56, 1.23, 2.64], [5.24, 3.06, 1.11], [4.37, 6.71, 3.94], [6.44, 5.08, 3.09], [8.63, 4.15, 9.8], [9.04, 9.8, 0.83], [2.15, 4.06, 7.69], [7.59, 2.09, 0.42], [2.05, 6.79, 5.41], [4.56, 1.86, 4.77], [10.5, 5.35, 3.17], [4.19, 5.41, 6.11], [10.17, 8.29, 9.51], [3.87, 3.77, 3.27], [7.11, 1.73, 3.3], [2.92, 0.29, 10.69], [8.35, 2.17, 6.66], [4.55, 2.21, 7.38], [8.38, 8.63, 5.56], [1.28, 2.2, 2.29], [5.89, 0.41, 1.01], [6.77, 7.56, 3.54], [2.24, 0.54, 5.07], [7.22, 6.7, 8.96], [8.69, 4.09, 1.71]], "Sc": [[4.21, 0.41, 6.14], [1.64, 4.32, 9.87], [8.51, 1.24, 4.77], [10.83, 6.53, 5.17], [8.39, 5.92, 2.93], [7.95, 0.24, 2.02]], "Si": [[5.99, 1.88, 0.31], [5.66, 6.52, 3.0], [4.85, 10.61, 2.1], [7.38, 4.95, 9.02], [0.24, 7.94, 8.18], [2.66, 9.82, 0.69], [0.67, 5.77, 1.9], [9.52, 9.37, 4.68], [8.7, 3.29, 0.29], [1.1, 3.59, 6.52]]}}, "density": {"method": "The volume that VASP's r²SCAN+rVV10 gave after the learned potential's quench.", "known_error": "It was 4% from the measured density (root mean square) in 45 oxide glasses and dense films.", "g_per_cm3": 6.48}, "thermal_conductivity": {"method": "Calculated by the harmonic theory of Allen and Feldman, in r²SCAN+rVV10 without spin, by our plane-wave PAW DFT code. That relaxed the cell's atoms again at its volume, to 0.003 eV/Å, and found its force constants by perturbation theory, at 500 eV and Γ. They were interpolated to 4×4×4 wavevectors, with the long-ranged forces of the Born charges. A mode's diffusivity sums its couplings to the others by the heat flux, and we gave that sum's delta function a Gaussian's standard deviation of 1.2 meV, which is four spacings of the lower half of the modes. The modes have Bose–Einstein statistics, and the structure is frozen at every temperature. Anharmonicity, the long free paths of sound waves, any electrons' heat and a film's interfaces are left out.", "known_error": "It usually reads low, and it failed its check on films. For about 55 bulk oxide glasses at room temperature, it gave a median 0.8 of the measured value, and 0.65 to 1.1 for eight in ten. About a quarter of those were measured as diffusivities, which we multiplied by our own heat capacities. For 19 oxide and nitride films the median was 0.8 too, but that range was 0.5 to 1.6, and it predicted the changes between one laboratory's films no better than assuming none. In–Zn and In–Ga–Zn oxides read 0.45 to 0.75, and no oxide of Hf or Zr could be checked. Other temperatures are nearly unchecked, and the cold values can be much lower still, as Si₃N₄'s was at 100 K.", "at_300_k_w_per_m_k": 0.728, "along_x_y_and_z_at_300_k_w_per_m_k": [0.723, 0.784, 0.677], "by_temperature_w_per_m_k": {"100 K": 0.346, "150 K": 0.489, "200 K": 0.595, "250 K": 0.672, "300 K": 0.728, "400 K": 0.8, "500 K": 0.842, "600 K": 0.867}}, "dielectric_response": {"method": "Perturbation theory in r²SCAN+rVV10 by our DFT code, on a shifted 2×2×2 mesh, with the ions' part from the harmonic modes at Γ. One soft mode can dominate that part in a cell.", "known_error": "These weren't themselves checked against measurements. In 356 oxide cells both constants were a median 2% above those of a method in VASP, whose static constant erred by about 25% against measured oxides. That one was 1.6 to 1.8 times too high for five of nine films with much La or Zr, and only 0.4 to 0.6 of the four highest measured constants, those of Nb₂O₅, SrTa₂O₆, LaLuO₃ and a bismuth borate.", "electronic_dielectric_constant": 3.69, "static_dielectric_constant": 14.0, "mean_born_charges_e": {"Hf": 4.8, "O": -2.23, "Sc": 3.75, "Si": 3.56}}, "run_times": ["r²SCAN+rVV10 relaxation, perturbation theory with a field and Allen–Feldman sums in our DFT code (102 atoms): 777 s on 16 vCPUs (AMD EPYC)."]}